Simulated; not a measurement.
{"formula": "CuTa2Te4", "space_group": "Pm", "property": "optical response and colour of a metal", "method": {"name": "r²SCAN", "program": "dft", "known_error": "In our tests on 21 metals, its reflectance near 633 nm missed the measured one by 4 percentage points in the median, but by 19 to 28 in copper, TiN and AuAl₂, and in an earlier test by 38 in VN."}, "notes": ["The spectrum is that of independent particles, without local fields or spin–orbit coupling. The free electrons' damping isn't calculated, but taken as 0.1 eV. The transitions between bands are smeared by 0.1 eV, and their lifetimes, which would smooth peaks and dips, are left out.", "A reflectance is a flat surface's at normal incidence, and the colour is that of its mirror reflection in daylight. They and ε are means over polarisations. The film is free-standing and has that mean ε, and the sunlight is AM1.5G. The sphere is far smaller than the wavelength, and a value for a range is a mean over photon energy. The dip is the lowest clear local minimum from 390 to 750 nm, and its place is only rough.", "The lowest plasmon is taken as the first energy at which ε₁ rises through zero with an ε₂ under 2, or under 5 if that zero is sharp. The strongest peak of energy loss can lie far higher. Over 8 eV ε₁ often grazes zero, so the plasmon can be many eV wide, and another zero could have counted. Its energy hasn't been tested against measurement."], "values": {"unscreened_plasma_energy_of_free_electrons_eV": 2.26, "least_unscreened_plasma_energy_over_polarisations_eV": 1.54, "polarisation_of_plasmon_and_onset": "in the direction in which the crystal conducts best", "lowest_plasmon_eV": 18.31, "interband_onset_eV": null, "reflectance_percent": {"450 nm": 37, "550 nm": 35, "633 nm": 32, "650 nm": 31}, "permittivity_at_633_nm": {"ε1": 9.3, "ε2": 6.4}, "dip_in_reflectance": {"wavelength_nm": 680, "reflectance_percent": 31}, "interband_ε2": {"0.5 eV": 23, "0.75 eV": 20, "1 eV": 17, "1.25 eV": 11, "1.5 eV": 6.9, "2 eV": 6.5, "3 eV": 10, "5 eV": 12}, "colour_CIELAB": {"L*": 65, "a*": -1, "b*": -3, "C*": 3}, "sunlight_absorbed_by_an_opaque_piece_percent": 61, "daylight_through_a_10_nm_film_percent": 44, "width_of_hyperbolic_range_eV": 0.0, "absorption_of_a_small_sphere_in_water_um2_per_um3": {"400 to 700 nm": 9.4, "700 to 1350 nm": 7.5}, "mean_interband_ε2_from_800_to_2500_nm": 16}, "structure": {"cell": {"a": 6.704, "b": 3.689, "c": 7.346, "beta": 107.94}, "sites": [["Cu", "1a", 0, 0, 0], ["Ta", "1a", 0.2236, 0, 0.4233], ["Ta", "1b", 0.5843, 0.5, 0.4112], ["Te", "1a", 0.4044, 0, 0.1277], ["Te", "1a", 0.9002, 0, 0.6313], ["Te", "1b", 0.4144, 0.5, 0.7042], ["Te", "1b", 0.9055, 0.5, 0.2103]], "relaxed_in": "r²SCAN", "starting_structure": "a calculated one, made by putting other elements into a structure from the Materials Project or the Crystallography Open Database and relaxing it with the learned potential PET-OMat"}, "ground_state": {"method": "r²SCAN", "program": "dft", "energy_above_hull_meV_per_atom": 49, "magnetic_order": "none"}, "notes_on_the_results": {"notes": ["The free electrons' plasma energy is 2.26 eV (3.2 along b, 1.7 along a and 1.5 perpendicular to the ab plane). The plasmon is given for light polarised in the direction in which the crystal conducts best. That polarisation's ε₁ first rises through zero at 1.66 eV, but with an ε₂ of 6.4 that is too damped to count as a plasmon. The lowest zero that is sharp, or has little loss, is the plasmon at 18.31 eV.", "Up to 8 eV, the mean ε₂ of the transitions between bands has a local peak of 14 at 4.4 eV. For light polarised in the direction in which the crystal conducts best, the ε₂ of the transitions between bands is already over 1 at 0.3 eV, the lowest energy that is looked at, so no onset is given. A clear window, in which it stays under 1 just above the plasmon, is looked for only where the plasmon lies under 5 eV.", "At 633 nm, depending on the polarisation, the reflectance runs from 28 to 35%, a contrast of 7 points.", "Between 0.5 and 5 eV, a small sphere of it in water absorbs with its most prominent peak at 1.58 eV, where its cross-section for each volume is 11 μm² per μm³ and ε is −1.8 + 7.0i for the polarisation that absorbs most. By 5 eV that cross-section has risen further, to 38. The sphere's plasmon needs ε₁ near −3.5 and a small ε₂.", "From 0.40 eV to 1.65 eV, ε₁ is negative for one polarisation and positive for another, and that is the widest of several such stretches. But to count as hyperbolic it has to be larger in size than ε₂ in both, and no such range is 0.05 eV wide. Within that stretch it comes nearest at 1.32 eV, where ε is −9.0 + 12i along b and 11 + 8.4i nearly perpendicular to the bc plane."]}, "run_times": {"this_property": ["r²SCAN single point with independent-particle optics (7 atoms, 360 k-points, 180-point k-mesh for the optics, 114 bands, k·p interpolation between the k-points): 1.8 min on 4 vCPUs (AMD EPYC)."]}}